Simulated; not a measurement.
{"series": "Responses to fields and strains: GaN with 2n Mg on cation sites and n Ta on cation sites, in a cell of 48 formula units, stress-free", "what_changes": "the number n", "about": "These values are gathered from the members' own records, and the series may have further members that aren't given here. A pair of members is compared in the methods that have both. The methods disagree on it if two put it in opposite orders, each by more than any stated margin, and it's otherwise too close to tell if one is within that margin. Signs are counted likewise. A percentage is null where the mean size is within the margin. Agreement between methods doesn't show that they're right.", "quantities": [{"quantity": "the wurtzite phase's static permittivity along c", "methods_and_checks": ["DFT, for one domain at 0 K, from structures that the learned potential PET-MAD proposed. Each functional has its own relaxations. Against measurements, the static permittivity of stress-free cells in r²SCAN+rVV10 had errors of +0 to +1% (2 values) in GaN."], "members": [{"member": "n = 0 (Ga48N48)", "r²SCAN+rVV10": 10.54, "r²SCAN": 10.63, "PBEsol": 11.19, "LDA": 10.7, "HSE06": 10.28}, {"member": "n = 1 (Ga45Mg2TaN48)", "r²SCAN+rVV10": 10.88, "r²SCAN": 10.98, "PBEsol": 11.58, "LDA": 11.11, "HSE06": 10.64}, {"member": "n = 2 (Ga42Mg4Ta2N48)", "r²SCAN+rVV10": 10.94, "r²SCAN": 11.03, "PBEsol": 11.65, "LDA": 11.19, "HSE06": 10.7}, {"member": "n = 4 (Ga36Mg8Ta4N48)", "r²SCAN+rVV10": 11.29, "r²SCAN": 11.39, "PBEsol": 12.08, "LDA": 11.64, "HSE06": 11.1}, {"member": "n = 6 (Ga30Mg12Ta6N48)", "r²SCAN+rVV10": 11.93, "r²SCAN": 12.03, "PBEsol": 12.83, "LDA": 12.41, "HSE06": 11.79}, {"member": "n = 8 (Ga24Mg16Ta8N48)", "r²SCAN+rVV10": 12.47, "r²SCAN": 12.47, "PBEsol": 13.44, "LDA": 13.21, "HSE06": 12.28}], "agreement": {"margin": 0.05, "all methods": {"on_each_member's_sign": {"agree": 6, "disagree": 0}, "on_each_pair's_order": {"agree": 14, "disagree": 0, "too_close_to_tell": 1}}, "r²SCAN against r²SCAN+rVV10": {"on_each_member's_sign": {"agree": 6, "disagree": 0}, "on_each_pair's_order": {"agree": 14, "disagree": 0, "too_close_to_tell": 1}, "mean_difference": 0.08, "mean_absolute_difference_as_percent_of_the_mean_size": 0.7, "mean_absolute_difference_in_changes_between_members_as_percent_of_their_mean_size": 4.1}, "PBEsol against r²SCAN+rVV10": {"on_each_member's_sign": {"agree": 6, "disagree": 0}, "on_each_pair's_order": {"agree": 15, "disagree": 0}, "mean_difference": 0.787, "mean_absolute_difference_as_percent_of_the_mean_size": 6.9, "mean_absolute_difference_in_changes_between_members_as_percent_of_their_mean_size": 17.3}, "LDA against r²SCAN+rVV10": {"on_each_member's_sign": {"agree": 6, "disagree": 0}, "on_each_pair's_order": {"agree": 15, "disagree": 0}, "mean_difference": 0.368, "mean_absolute_difference_as_percent_of_the_mean_size": 3.2, "mean_absolute_difference_in_changes_between_members_as_percent_of_their_mean_size": 28.5}, "HSE06 against r²SCAN+rVV10": {"on_each_member's_sign": {"agree": 6, "disagree": 0}, "on_each_pair's_order": {"agree": 15, "disagree": 0}, "mean_difference": -0.21, "mean_absolute_difference_as_percent_of_the_mean_size": 1.9, "mean_absolute_difference_in_changes_between_members_as_percent_of_their_mean_size": 6.1}}}, {"quantity": "the wurtzite phase's e33, in C/m²", "methods_and_checks": ["DFT, for one domain at 0 K, from structures that the learned potential PET-MAD proposed. Each functional has its own relaxations. This quantity wasn't checked against measurements in GaN."], "members": [{"member": "n = 0 (Ga48N48)", "r²SCAN+rVV10": 0.79, "r²SCAN": 0.73, "PBEsol": 0.75, "LDA": 0.81, "HSE06": 0.77}, {"member": "n = 1 (Ga45Mg2TaN48)", "r²SCAN+rVV10": 0.86, "r²SCAN": 0.79, "PBEsol": 0.82, "LDA": 0.89, "HSE06": 0.83}, {"member": "n = 2 (Ga42Mg4Ta2N48)", "r²SCAN+rVV10": 0.93, "r²SCAN": 0.86, "PBEsol": 0.9, "LDA": 0.97, "HSE06": 0.9}, {"member": "n = 4 (Ga36Mg8Ta4N48)", "r²SCAN+rVV10": 1.06, "r²SCAN": 0.99, "PBEsol": 1.04, "LDA": 1.12, "HSE06": 1.01}, {"member": "n = 6 (Ga30Mg12Ta6N48)", "r²SCAN+rVV10": 1.26, "r²SCAN": 1.16, "PBEsol": 1.24, "LDA": 1.36, "HSE06": 1.17}, {"member": "n = 8 (Ga24Mg16Ta8N48)", "r²SCAN+rVV10": 1.78, "r²SCAN": 1.62, "PBEsol": 1.77, "LDA": 1.99, "HSE06": 1.64}], "agreement": {"margin": 0.015, "all methods": {"on_each_member's_sign": {"agree": 6, "disagree": 0}, "on_each_pair's_order": {"agree": 15, "disagree": 0}}, "r²SCAN against r²SCAN+rVV10": {"on_each_member's_sign": {"agree": 6, "disagree": 0}, "on_each_pair's_order": {"agree": 15, "disagree": 0}, "mean_difference": -0.0883, "mean_absolute_difference_as_percent_of_the_mean_size": 7.9, "mean_absolute_difference_in_changes_between_members_as_percent_of_their_mean_size": 9.4}, "PBEsol against r²SCAN+rVV10": {"on_each_member's_sign": {"agree": 6, "disagree": 0}, "on_each_pair's_order": {"agree": 15, "disagree": 0}, "mean_difference": -0.0267, "mean_absolute_difference_as_percent_of_the_mean_size": 2.4, "mean_absolute_difference_in_changes_between_members_as_percent_of_their_mean_size": 3.5}, "LDA against r²SCAN+rVV10": {"on_each_member's_sign": {"agree": 6, "disagree": 0}, "on_each_pair's_order": {"agree": 15, "disagree": 0}, "mean_difference": 0.0767, "mean_absolute_difference_as_percent_of_the_mean_size": 6.9, "mean_absolute_difference_in_changes_between_members_as_percent_of_their_mean_size": 18.8}, "HSE06 against r²SCAN+rVV10": {"on_each_member's_sign": {"agree": 6, "disagree": 0}, "on_each_pair's_order": {"agree": 15, "disagree": 0}, "mean_difference": -0.06, "mean_absolute_difference_as_percent_of_the_mean_size": 5.4, "mean_absolute_difference_in_changes_between_members_as_percent_of_their_mean_size": 12.7}}}, {"quantity": "the wurtzite phase's d33 with its plane clamped, in pm/V", "methods_and_checks": ["DFT, for one domain at 0 K, from structures that the learned potential PET-MAD proposed. Each functional has its own relaxations. This quantity wasn't checked against measurements in GaN."], "members": [{"member": "n = 0 (Ga48N48)", "r²SCAN+rVV10": 1.96, "r²SCAN": 1.82, "PBEsol": 1.96, "LDA": 1.98, "HSE06": 1.92}, {"member": "n = 1 (Ga45Mg2TaN48)", "r²SCAN+rVV10": 2.28, "r²SCAN": 2.12, "PBEsol": 2.31, "LDA": 2.33, "HSE06": 2.22}, {"member": "n = 2 (Ga42Mg4Ta2N48)", "r²SCAN+rVV10": 2.63, "r²SCAN": 2.46, "PBEsol": 2.69, "LDA": 2.71, "HSE06": 2.56}, {"member": "n = 4 (Ga36Mg8Ta4N48)", "r²SCAN+rVV10": 3.41, "r²SCAN": 3.19, "PBEsol": 3.55, "LDA": 3.6, "HSE06": 3.26}, {"member": "n = 6 (Ga30Mg12Ta6N48)", "r²SCAN+rVV10": 4.8, "r²SCAN": 4.45, "PBEsol": 5.08, "LDA": 5.22, "HSE06": 4.52}, {"member": "n = 8 (Ga24Mg16Ta8N48)", "r²SCAN+rVV10": 8.93, "r²SCAN": 8.01, "PBEsol": 9.5, "LDA": 10.39, "HSE06": 8.24}], "agreement": {"margin": 0.05, "all methods": {"on_each_member's_sign": {"agree": 6, "disagree": 0}, "on_each_pair's_order": {"agree": 15, "disagree": 0}}, "r²SCAN against r²SCAN+rVV10": {"on_each_member's_sign": {"agree": 6, "disagree": 0}, "on_each_pair's_order": {"agree": 15, "disagree": 0}, "mean_difference": -0.327, "mean_absolute_difference_as_percent_of_the_mean_size": 8.2, "mean_absolute_difference_in_changes_between_members_as_percent_of_their_mean_size": 10.5}, "PBEsol against r²SCAN+rVV10": {"on_each_member's_sign": {"agree": 6, "disagree": 0}, "on_each_pair's_order": {"agree": 15, "disagree": 0}, "mean_difference": 0.18, "mean_absolute_difference_as_percent_of_the_mean_size": 4.5, "mean_absolute_difference_in_changes_between_members_as_percent_of_their_mean_size": 8.5}, "LDA against r²SCAN+rVV10": {"on_each_member's_sign": {"agree": 6, "disagree": 0}, "on_each_pair's_order": {"agree": 15, "disagree": 0}, "mean_difference": 0.37, "mean_absolute_difference_as_percent_of_the_mean_size": 9.2, "mean_absolute_difference_in_changes_between_members_as_percent_of_their_mean_size": 19.5}, "HSE06 against r²SCAN+rVV10": {"on_each_member's_sign": {"agree": 6, "disagree": 0}, "on_each_pair's_order": {"agree": 15, "disagree": 0}, "mean_difference": -0.215, "mean_absolute_difference_as_percent_of_the_mean_size": 5.4, "mean_absolute_difference_in_changes_between_members_as_percent_of_their_mean_size": 9.2}}}, {"quantity": "the wurtzite phase's thickness coupling kt², in %", "methods_and_checks": ["DFT, for one domain at 0 K, from structures that the learned potential PET-MAD proposed. Each functional has its own relaxations. This quantity wasn't checked against measurements in GaN."], "members": [{"member": "n = 0 (Ga48N48)", "r²SCAN+rVV10": 1.6, "r²SCAN": 1.4, "PBEsol": 1.5, "LDA": 1.7, "HSE06": 1.6}, {"member": "n = 1 (Ga45Mg2TaN48)", "r²SCAN+rVV10": 2.0, "r²SCAN": 1.7, "PBEsol": 1.8, "LDA": 2.1, "HSE06": 1.9}, {"member": "n = 2 (Ga42Mg4Ta2N48)", "r²SCAN+rVV10": 2.5, "r²SCAN": 2.1, "PBEsol": 2.3, "LDA": 2.6, "HSE06": 2.4}, {"member": "n = 4 (Ga36Mg8Ta4N48)", "r²SCAN+rVV10": 3.5, "r²SCAN": 3.0, "PBEsol": 3.3, "LDA": 3.8, "HSE06": 3.3}, {"member": "n = 6 (Ga30Mg12Ta6N48)", "r²SCAN+rVV10": 5.4, "r²SCAN": 4.6, "PBEsol": 5.3, "LDA": 6.1, "HSE06": 4.8}, {"member": "n = 8 (Ga24Mg16Ta8N48)", "r²SCAN+rVV10": 12.6, "r²SCAN": 10.5, "PBEsol": 12.4, "LDA": 15.0, "HSE06": 11.1}], "agreement": {"margin": 0.15, "all methods": {"on_each_member's_sign": {"agree": 6, "disagree": 0}, "on_each_pair's_order": {"agree": 15, "disagree": 0}}, "r²SCAN against r²SCAN+rVV10": {"on_each_member's_sign": {"agree": 6, "disagree": 0}, "on_each_pair's_order": {"agree": 15, "disagree": 0}, "mean_difference": -0.717, "mean_absolute_difference_as_percent_of_the_mean_size": 15.6, "mean_absolute_difference_in_changes_between_members_as_percent_of_their_mean_size": 16.8}, "PBEsol against r²SCAN+rVV10": {"on_each_member's_sign": {"agree": 6, "disagree": 0}, "on_each_pair's_order": {"agree": 15, "disagree": 0}, "mean_difference": -0.167, "mean_absolute_difference_as_percent_of_the_mean_size": 3.6, "mean_absolute_difference_in_changes_between_members_as_percent_of_their_mean_size": 1.2}, "LDA against r²SCAN+rVV10": {"on_each_member's_sign": {"agree": 6, "disagree": 0}, "on_each_pair's_order": {"agree": 15, "disagree": 0}, "mean_difference": 0.617, "mean_absolute_difference_as_percent_of_the_mean_size": 13.4, "mean_absolute_difference_in_changes_between_members_as_percent_of_their_mean_size": 20.4}, "HSE06 against r²SCAN+rVV10": {"on_each_member's_sign": {"agree": 6, "disagree": 0}, "on_each_pair's_order": {"agree": 15, "disagree": 0}, "mean_difference": -0.417, "mean_absolute_difference_as_percent_of_the_mean_size": 9.1, "mean_absolute_difference_in_changes_between_members_as_percent_of_their_mean_size": 13.7}}}, {"quantity": "the wurtzite phase's C33, in GPa", "methods_and_checks": ["DFT, for one domain at 0 K, from structures that the learned potential PET-MAD proposed. Each functional has its own relaxations. Against measurements, the stiffness of stress-free cells in r²SCAN+rVV10 had errors of −2 to +5% (5 values) in GaN."], "members": [{"member": "n = 0 (Ga48N48)", "r²SCAN+rVV10": 404.0, "r²SCAN": 399.0, "PBEsol": 382.0, "LDA": 409.0, "HSE06": 401.0}, {"member": "n = 1 (Ga45Mg2TaN48)", "r²SCAN+rVV10": 377.0, "r²SCAN": 373.0, "PBEsol": 356.0, "LDA": 381.0, "HSE06": 375.0}, {"member": "n = 2 (Ga42Mg4Ta2N48)", "r²SCAN+rVV10": 355.0, "r²SCAN": 351.0, "PBEsol": 335.0, "LDA": 357.0, "HSE06": 353.0}, {"member": "n = 4 (Ga36Mg8Ta4N48)", "r²SCAN+rVV10": 312.0, "r²SCAN": 309.0, "PBEsol": 293.0, "LDA": 312.0, "HSE06": 310.0}, {"member": "n = 6 (Ga30Mg12Ta6N48)", "r²SCAN+rVV10": 262.0, "r²SCAN": 260.0, "PBEsol": 245.0, "LDA": 260.0, "HSE06": 260.0}, {"member": "n = 8 (Ga24Mg16Ta8N48)", "r²SCAN+rVV10": 200.0, "r²SCAN": 202.0, "PBEsol": 186.0, "LDA": 191.0, "HSE06": 199.0}], "agreement": {"margin": 1.5, "all methods": {"on_each_member's_sign": {"agree": 6, "disagree": 0}, "on_each_pair's_order": {"agree": 15, "disagree": 0}}, "r²SCAN against r²SCAN+rVV10": {"on_each_member's_sign": {"agree": 6, "disagree": 0}, "on_each_pair's_order": {"agree": 15, "disagree": 0}, "mean_difference": -2.67, "mean_absolute_difference_as_percent_of_the_mean_size": 1.0, "mean_absolute_difference_in_changes_between_members_as_percent_of_their_mean_size": 3.0}, "PBEsol against r²SCAN+rVV10": {"on_each_member's_sign": {"agree": 6, "disagree": 0}, "on_each_pair's_order": {"agree": 15, "disagree": 0}, "mean_difference": -18.8, "mean_absolute_difference_as_percent_of_the_mean_size": 5.9, "mean_absolute_difference_in_changes_between_members_as_percent_of_their_mean_size": 3.8}, "LDA against r²SCAN+rVV10": {"on_each_member's_sign": {"agree": 6, "disagree": 0}, "on_each_pair's_order": {"agree": 15, "disagree": 0}, "mean_difference": 0.0, "mean_absolute_difference_as_percent_of_the_mean_size": 1.2, "mean_absolute_difference_in_changes_between_members_as_percent_of_their_mean_size": 6.4}, "HSE06 against r²SCAN+rVV10": {"on_each_member's_sign": {"agree": 6, "disagree": 0}, "on_each_pair's_order": {"agree": 15, "disagree": 0}, "mean_difference": -2.0, "mean_absolute_difference_as_percent_of_the_mean_size": 0.6, "mean_absolute_difference_in_changes_between_members_as_percent_of_their_mean_size": 0.7}}}]}